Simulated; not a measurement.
{"formula": "CeNiP", "space_group": "P6_3/mmc", "property": "plasma frequency and Fermi velocity", "method": {"name": "r²SCAN", "program": "The DFT code and BoltzTraP2 26.3.1", "known_error": "In our tests on 28 metals, its plasma frequencies missed the measured ones by 13% in the median and were mostly too high, most of all in the magnets Fe and FeSn, at 1.7 and 2.6 times the measured."}, "notes": ["BoltzTraP2 interpolated the bands from 224 irreducible k-points. The sums over the Fermi surface are at 300 K, without spin–orbit coupling. The plasma frequency is Drude's, unscreened. All electrons are taken to have one mean free path λ, which isn't calculated. Correlations that make electrons heavier are left out.", "These are the figures of the magnetic order that is given, and can change much with that order.", "Where Ce's 4f states lie at the Fermi level, their correlation can make the real velocity and plasma frequency far lower.", "The remaining notes are on the crystal's structure and ground state.", "r²SCAN leaves the 4f electron of trivalent Ce at the Fermi level, which can make an insulator a metal. A partly filled 4f shell has several states in r²SCAN, and a calculation can end in one that is up to 0.1 eV per atom above the lowest.", "r²SCAN can give a metal moments that are too large, or that the real one lacks, and can choose the wrong order."], "structure": {"cell": {"a": 3.944, "c": 16.009}, "sites": [["Ce", "2a", 0, 0, 0], ["Ce", "2b", 0, 0, 0.25], ["Ni", "4f", "1/3", "2/3", 0.1248], ["P", "4f", "1/3", "2/3", 0.6261]], "relaxed_in": "r²SCAN", "starting_structure": "a calculated one from the Materials Project"}, "values": {"plasma_frequency_eV": 1.14, "rms_fermi_velocity_1e5_m_per_s": 1.1, "resistivity_times_mean_free_path_1e-16_ohm_m2": 57.2, "lowest_plasma_frequency_eV": 0.71, "highest_plasma_frequency_eV": 1.3, "resistivity_times_mean_free_path_along_best_axis_1e-16_ohm_m2": 47.4, "resistivity_times_mean_free_path_along_worst_axis_1e-16_ohm_m2": 98.2, "spin_polarisation_of_current_percent": -40}, "ground_state": {"method": "r²SCAN", "program": "dft", "energy_above_hull_meV_per_atom": 7, "magnetic_order": "ferromagnetic"}, "notes_on_the_results": {"notes": ["The plasma frequency is 1.30 eV in the ab plane and 0.71 along c, with a root mean square of 1.14.", "The resistivity times λ is 47.4 × 10⁻¹⁶ Ω m² in the ab plane and 98.2 along c, with a harmonic mean of 57.2.", "The mean plasma frequency is 0.62 eV for the majority spin and 0.95 eV for the minority spin, which add in squares. In these sums the two spins have 0.61 and 0.13 states per eV and atom, with root-mean-square velocities of 0.66 and 2.19 × 10⁵ m/s. With one relaxation time, the current's spin polarisation is 40%, in favour of the minority spin.", "The remaining notes are on the crystal's structure and ground state.", "The crystal lies 7 meV per atom above another structure of this formula, in space group P6_3/mmc too but with its atoms arranged differently."]}, "run_times": {"this_property": ["r²SCAN single point with band energies, 5 runs (12 atoms, 507 k-points, spin-polarised): from 52 s (bands at 38 k-points) to 92 s (bands at 320 k-points) on 16 vCPUs (AMD EPYC), summing to 5.9 min.", "BoltzTraP2, band interpolation and Boltzmann transport, 3 runs (12 atoms, 32 bands): from 6 s (38 irreducible k-points) to 7 s (99 irreducible k-points) on 4 vCPUs (Intel Xeon), summing to 19 s.", "Together these used 96 vCPU-minutes."]}}